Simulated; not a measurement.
{"formula": "YSb4Te7", "space_group": "P-3m1", "property": "electric field gradients and quadrupole couplings", "method": {"name": "r²SCAN+rVV10", "program": "dft", "known_error": "In our tests on 74 crystals, 83 quadrupole couplings of various elements lay typically 10% from the measured ones, and within 25% four times in five, though small ones can be far off."}, "notes": ["Spin–orbit coupling is left out, which can move the gradients at and beside Sb and Te. In our tests it moved some heavy elements' by next to nothing, and Bi's in Bi₂Se₃ by over half."], "caution": "Some of these results are doubtful; see the notes after them.", "structure": {"cell": {"a": 4.345, "c": 24.103}, "sites": [["Y", "1a", 0, 0, 0], ["Sb", "2d", "1/3", "2/3", 0.1689], ["Sb", "2d", "1/3", "2/3", 0.4203], ["Te", "1b", 0, 0, 0.5], ["Te", "2c", 0, 0, 0.2332], ["Te", "2d", "1/3", "2/3", 0.649], ["Te", "2d", "1/3", "2/3", 0.9255]], "relaxed_in": "r²SCAN+rVV10", "starting_structure": "a calculated one from the Open Quantum Materials Database"}, "values": {"sites": null}, "ground_state": {"method": "r²SCAN+rVV10", "program": "dft", "energy_above_hull_meV_per_atom": 74, "magnetic_order": "none"}, "notes_on_the_results": {"notes": ["The gradients are for atoms at rest. Vzz is the tensor's principal value of largest size, in 10²¹ V/m², and η its asymmetry. C_Q is the size of eQVzz/h, for ¹²¹Sb, which has spin 5/2 and Q = −543 mb (Stone, IAEA, INDC(NDS)-0833, 2021). A site's number counts its element's sites in the structure's order. None is given as a value, since a gradient at Sb didn't settle.", "At Sb1, Vzz = −8.18 along c and η = 0, so ¹²¹Sb has C_Q = 107 MHz and its highest NQR line at 32.2 MHz. A coarser mesh of k-points changes it by 8%.", "The gradient at Sb2 didn't settle, since its Vzz of about +0.33 changes by 0.30 on a coarser mesh of k-points.", "By Löwdin's projections, Sb1's p orbital along the axis of Vzz holds 0.99 electrons, and the two across it 0.91 each on average. These counts move charge from anions to cations, so they compare only between sites with like neighbours, and to about 0.03 electron. In our tests an imbalance of under 0.2 electron followed the gradient poorly.", "Vzz at other sites: Y −0.76, Te1 +7.51, Te2 −14.9, Te3 −4.31, Te4 +11.7.", "At another element's site that isn't called unsure, a coarser mesh of k-points may change the gradient by up to a quarter, or by 0.04 × 10²¹ V/m² where it is small."]}, "run_times": {"this_property": ["r²SCAN+rVV10 single point with electric field gradients, 2 runs (12 atoms): 10 s (288 k-points) and 13 s (576 k-points) on 16 vCPUs (AMD EPYC).", "r²SCAN+rVV10 single point (12 atoms, 288 k-points): 15 s on 16 vCPUs (AMD EPYC).", "Together these used 10 vCPU-minutes."]}}